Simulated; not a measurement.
{"material": "Pnma TlF₃(101) on P-1 HfZrO₄(001) [baddeleyite (001)]", "family": "junctions of semiconductors and insulators", "design": {"substrate": "HfZrO4", "film": "TlF3", "fit": 1}, "method": "One abrupt interface between two stoichiometric slabs in vacuum, at 0 K, with the film strained to the substrate. Indices are on the axes of each space group's standard setting. Each crystal was relaxed beforehand in r²SCAN+rVV10 in VASP. The learned potential PET-MAD ranked its faces and endings, and with D3 chose the arrangement, and but for magnetic metals and some other magnets set the film's thinning and inner displacements and each slab's far face, which DFT holds as they are. r²SCAN+rVV10 in our DFT code (PAW, 480 eV, dipole correction) relaxed up to 6 Å on each side of the interface, and the same atoms of each slab alone, for up to three pairs of endings. The values are those of the pair with the highest work of separation less the cost of its two cuts, which is the potential's less what the bare slabs gain in DFT. Band edges are those of the unstrained bulk crystals in HSE06, plus any spin–orbit shift from r²SCAN in VASP, lined up by the atoms' potentials in each slab's middle, and followed to the interface along any field there.", "check_against_measurements": {"summary": "The valence offsets were compared with published measurements on 103 pairs, whatever face was measured, and the conduction offsets on 40, many of them derived from measured gaps. They were 0.91 and 0.93 eV off (root mean square). Half of the valence offsets were within 0.38 eV, but 19 missed by over 1 eV, and the worst by 3.9 eV. Sorted afterwards, those with a face that is said to be made neutral by a partly filled plane, or with a warning of a field, did no better than predicting no change, and those with a gap of over 6 eV were about 1.2 eV off. The work and the dipole are unchecked. About a fifth of the library was added after this comparison: most of its magnets, ordered alloys and semimetals, every crystal of over 24 atoms, and those with Pr, Nd or a noble gas.", "properties": {"valence offset": {"bar": "missed, with a mean error in a change of 0.92 eV, against a bar of 0.35 and 1.76 for predicting no change", "least_change_taken_as_resolved": "0.95 eV"}, "conduction offset": {"bar": "missed, with a mean error in a change of 0.70 eV, against a bar of 0.35 and 1.42 for predicting no change", "least_change_taken_as_resolved": "0.95 eV"}}}, "warnings": ["HfZrO₄ is a small ordered cell, which stands for a crystal whose mixed atoms are usually disordered. Its gap and band edges may differ from a random one's by a few tenths of an eV.", "Nothing tests how far the two crystals would react in time, or whether this interface could be grown. Other faces, endings or oxygen contents can give very different values."], "caution": "Some of these results are doubtful; see the notes after them.", "substrate": {"formula": "HfZrO4", "space_group": "P-1", "lattice_lengths_A": [5.118, 5.194, 5.295], "face": "(001)", "cells_in_the_ending": 1, "outer_planes_before_relaxing": "O, HfO at 0.8 Å, ZrO at 1.5 Å, O₂ at 2.5 Å (the cut goes through a plane of O₂, and leaves it partly filled, with O)", "on_the_relaxed_bare_face": "each element's outermost atom lies at a depth of 0.0 Å for O, 0.9 Å for Hf and 1.1 Å for Zr", "hse06_gap_eV": 5.37, "r2scan_rvv10_gap_without_spin_orbit_coupling_eV": 4.29, "spin_orbit_coupling_included": true, "bare_ionisation_energy_eV": 8.36, "bare_electron_affinity_eV": 2.99}, "film": {"formula": "TlF3", "space_group": "Pnma", "lattice_lengths_A": [5.979, 6.957, 4.694], "face": "(101)", "cells_in_the_ending": 1, "outer_planes_before_relaxing": "F, F₃ at 1.0 Å, Tl at 1.5 Å, TlF₂ at 2.0 Å (the cut goes through a plane of F₂, and leaves it partly filled, with F)", "on_the_relaxed_bare_face": "each element's outermost atom lies at a depth of 0.0 Å for F and 1.4 Å for Tl", "note": "The lattice lengths are the unstrained crystal's, and the bare levels the strained film's.", "hse06_gap_eV": 3.24, "r2scan_rvv10_gap_without_spin_orbit_coupling_eV": 1.88, "spin_orbit_coupling_included": true, "bare_ionisation_energy_eV": 11.17, "bare_electron_affinity_eV": 7.93}, "fit": "1 cell of TlF₃(101) on 2 of HfZrO₄(001), with [010] along [1-10], in 53.2 Å² and 176 atoms; the film is strained by +4.8% and −4.0% in the plane and −0.2% along its normal", "values": {"valence_offset_eV": -2.36, "conduction_offset_eV": -4.49, "work_of_separation_J_per_m2": 2.03, "shortest_distance_across_A": 2.06, "interface_dipole_eV": 0.44, "alignment": "staggered (type II), with the lower conduction edge in TlF₃ and the higher valence edge in HfZrO₄"}, "standard_errors": {"valence_offset_eV": 0.2, "conduction_offset_eV": 0.2, "interface_dipole_eV": 0.2}, "definitions": {"valence_offset_eV": "The film's valence edge less the substrate's.", "conduction_offset_eV": "The film's conduction edge less the substrate's.", "work_of_separation_J_per_m2": "The energy to part the interface into two relaxed slabs, with the film still strained.", "shortest_distance_across_A": "The shortest distance between an atom of the substrate and one of the film.", "interface_dipole_eV": "How far joining raises the film's levels against the substrate's, from where a common vacuum level puts them.", "standard_errors": "Rough allowances for tied endings, a field in a slab, charge in r²SCAN's bands or a semimetal's gap on the k-mesh. They aren't statistical, and leave out the method's own error."}, "search": ["the learned potential PET-MAD, with D3's dispersion, relaxed 32 placings of 2 pairs of endings, and has a work of separation of 2.10 J/m² for this one", "HfZrO₄ ends, before relaxing and in one cell of its face, in O, HfO at 0.8 Å, ZrO at 1.5 Å, O₂ at 2.5 Å (the cut goes through a plane of O₂, and leaves it partly filled, with O)", "TlF₃ ends, before relaxing and in one cell of its face, in F, F₃ at 1.0 Å, Tl at 1.5 Å, TlF₂ at 2.0 Å (the cut goes through a plane of F₂, and leaves it partly filled, with F)", "HfZrO₄'s indices are on its ordered cell's axes, and its (001) is the (001) face of its parent baddeleyite"], "other_endings": ["in the same DFT with HfZrO₄ ending in O, ZrO at 0.8 Å, HfO at 1.6 Å, O₂ at 2.5 Å (the cut goes through a plane of O₂, and leaves it partly filled, with O), which ranks 0.15 J/m² behind: valence offset −2.34 eV, conduction offset −4.47 eV, dipole +0.53 eV and work of separation 1.83 J/m², with a bare ionisation energy of 8.30 eV for HfZrO₄ and Tl–O nearest across (its joined cell's furthest atom, of F, moved 2.34 Å; less sure, for charge in r²SCAN's own bands, a rearranged joined cell and the start of a reaction or of mixing)"], "bonding": "shortest distance across 2.06 Å (F–Hf, the film's atom first); contacts within 1.17 times their covalent radii and 0.7 Å of both atoms' shortest: F–Hf 7.5 per nm² at 2.06–2.17 Å, Tl–O 7.5 per nm² at 2.08–2.26 Å, F–Zr 3.8 per nm² at 2.24–2.25 Å", "structure": {"cell_A": [[-5.106, 5.194, 0.0], [-5.131, -5.194, 0.0], [0.0, 0.0, 53.76]], "symbols": "O O Hf Zr O O O O Zr Hf O O O O Hf Zr O O O O Zr Hf O O O O Hf Zr O O O O Zr Hf O O O O Hf Zr O O O O Zr Hf O O O O Hf Zr O O O O Zr Hf O O O O Hf Zr O O O O Zr Hf O O O O Hf Zr O O O O Zr Hf O O O O Hf Zr O O O O Zr Hf O O F F F F Tl Tl F F F F Tl Tl F F F F F F F F Tl Tl F F F F Tl Tl F F F F F F F F Tl Tl F F F F Tl Tl F F F F F F F F Tl Tl F F F F Tl Tl F F F F F F F F Tl Tl F F F F Tl Tl F F F F", "substrate_atoms": 96, "positions_from_the_learned_potential_A": [[-7.01, -1.06, 7.19], [-4.65, 1.61, 7.51], [-3.11, 2.87, 8.11], [-0.74, 0.22, 8.31], [-4.35, 4.18, 8.85], [-2.31, 1.34, 9.25], [-7.09, -1.35, 9.77], [-5.14, -4.22, 10.28], [-8.57, -0.19, 10.68], [-6.32, -2.78, 11.06], [-4.64, 3.55, 11.43], [-2.76, 1.33, 12.01], [-7.43, -1.22, 12.33], [-5.58, -3.42, 13.0], [-3.84, 2.84, 13.28], [-1.63, 0.25, 13.7], [-5.01, 4.36, 13.98], [-3.21, 1.38, 14.69], [-7.83, -1.32, 14.91], [-0.9, 0.89, 15.62], [-9.41, -0.19, 15.9], [-7.2, -2.78, 16.32], [-5.47, -1.71, 16.6], [-3.63, 1.3, 17.3], [-8.27, -1.25, 17.52], [-6.44, -3.44, 18.22], [-4.7, 2.83, 18.5], [-2.49, 0.24, 18.93], [-5.88, -0.85, 19.2], [-4.07, 1.37, 19.92], [-8.69, -1.33, 20.13], [-1.76, 0.88, 20.84], [-5.15, -0.21, 21.12], [-2.93, 2.4, 21.55], [-6.34, -1.72, 21.82], [-4.49, 1.28, 22.49], [-4.01, 3.95, 22.72], [-2.22, 1.82, 23.47], [-5.57, -2.37, 23.75], [-3.32, 0.21, 24.14], [-6.73, -0.81, 24.38], [-4.9, 1.35, 25.07], [-4.41, 3.85, 25.33], [-2.62, 0.83, 26.09], [-6.03, -0.26, 26.32], [-3.81, 2.37, 26.67], [-7.09, -1.88, 26.97], [-5.25, -3.99, 28.02], [-1.89, -1.06, 7.19], [-4.66, -3.58, 7.51], [-3.13, -2.33, 8.11], [-5.86, 0.22, 8.31], [-4.36, -1.02, 8.85], [-7.43, 1.34, 9.25], [-1.97, -1.35, 9.77], [-5.13, 0.97, 10.28], [-3.46, -0.19, 10.68], [-6.31, 2.41, 11.06], [-4.65, -1.65, 11.43], [-7.88, 1.33, 12.01], [-2.31, -1.22, 12.33], [-5.57, 1.77, 13.0], [-3.85, -2.35, 13.28], [-6.75, 0.25, 13.7], [-5.02, -0.84, 13.98], [-8.33, 1.38, 14.69], [-2.71, -1.32, 14.91], [-6.02, 0.89, 15.62], [-4.29, -0.19, 15.9], [-7.19, 2.41, 16.32], [-5.46, 3.48, 16.6], [-8.75, 1.3, 17.3], [-3.15, -1.25, 17.52], [-6.43, 1.76, 18.22], [-4.72, -2.37, 18.5], [-7.61, 0.24, 18.93], [-5.87, 4.34, 19.2], [-4.09, -3.83, 19.92], [-3.58, -1.33, 20.13], [-6.88, 0.88, 20.84], [-5.14, 4.99, 21.12], [-2.95, -2.79, 21.55], [-6.32, 3.47, 21.82], [-4.52, -3.91, 22.52], [-4.02, -1.26, 22.72], [-7.34, 1.8, 23.48], [-5.58, 2.85, 23.74], [-8.5, 0.23, 24.17], [-1.51, -0.69, 24.29], [-4.93, -3.82, 25.2], [-4.41, -1.36, 25.31], [-7.78, 0.75, 26.12], [-0.89, -0.19, 26.4], [-3.62, -2.79, 26.79], [-1.93, -1.82, 26.62], [-5.3, 1.24, 27.53], [-3.68, -3.37, 46.57], [-1.03, -0.74, 46.07], [-3.77, -0.43, 45.79], [-5.86, 1.72, 45.86], [-4.87, -4.62, 45.15], [-2.52, -2.23, 45.1], [-2.01, 1.62, 44.88], [-3.76, 3.47, 44.9], [-4.84, -2.55, 44.44], [-7.92, 0.61, 44.46], [-4.28, 1.21, 44.48], [-7.0, -1.65, 43.84], [-2.77, -0.75, 43.45], [-6.07, 2.64, 43.48], [-5.55, -0.17, 43.35], [-0.2, 0.07, 43.07], [-3.45, 1.96, 42.58], [-3.26, -3.05, 42.19], [-5.97, -2.47, 42.02], [-7.83, -0.59, 42.03], [-1.83, -1.59, 41.62], [-4.6, -4.38, 41.17], [-3.99, -0.46, 40.98], [-5.81, 1.4, 40.99], [-1.64, 0.5, 40.85], [-4.9, 3.82, 40.84], [-6.17, -0.8, 40.61], [-3.78, 1.6, 40.25], [-4.79, -2.73, 39.73], [-8.07, 0.59, 39.74], [-7.51, -2.12, 39.59], [-2.18, -1.96, 39.43], [-5.42, -0.0, 38.71], [-5.21, -5.05, 38.54], [-2.77, 0.76, 38.41], [-4.62, 2.64, 38.4], [-3.81, -3.57, 37.89], [-1.42, -1.17, 37.53], [-5.94, -2.49, 37.27], [-7.79, -0.59, 37.28], [-3.6, -1.48, 37.17], [-6.86, 1.84, 37.16], [-2.99, 2.42, 36.92], [-5.74, -0.38, 36.56], [-1.61, 0.49, 36.05], [-4.89, 3.81, 36.06], [-4.34, 1.09, 35.91], [-4.13, -3.94, 35.74], [-7.37, -1.98, 35.03], [-2.04, -1.83, 34.86], [-4.73, -1.22, 34.73], [-6.57, 0.66, 34.72], [-0.63, -0.36, 34.21], [-3.38, -3.15, 33.84], [-2.7, 0.86, 33.59], [-4.59, 2.71, 33.48], [-5.52, -3.46, 33.45], [-8.82, -0.14, 33.42], [-4.87, 0.52, 33.41], [-7.61, -2.23, 32.83], [-3.6, -1.39, 32.53], [-6.86, 1.88, 32.34], [-6.25, -0.73, 32.22], [-0.99, -0.63, 31.91], [-4.08, 1.05, 31.41], [-3.94, -3.73, 31.05], [-6.62, -3.25, 30.99], [-8.54, -1.41, 30.86], [-2.59, -1.96, 30.72], [-10.03, -0.11, 29.99], [-4.68, -1.3, 30.19], [-6.94, -0.25, 29.13], [-1.97, -0.32, 29.38], [-5.7, 2.82, 29.99], [-6.41, -2.39, 29.07], [-5.04, 0.78, 29.57], [-8.06, 2.19, 28.72], [-4.64, 3.96, 27.85], [-3.25, 1.9, 28.7], [-4.66, -1.22, 27.77]], "relaxed_positions_A": [[-7.01, -1.06, 7.19], [-4.65, 1.61, 7.51], [-3.11, 2.87, 8.11], [-0.74, 0.22, 8.31], [-4.35, 4.18, 8.85], [-2.31, 1.34, 9.25], [-7.09, -1.35, 9.77], [-5.14, -4.22, 10.28], [-8.57, -0.19, 10.68], [-6.32, -2.78, 11.06], [-4.64, 3.55, 11.43], [-2.76, 1.33, 12.01], [-7.43, -1.22, 12.33], [-5.58, -3.42, 13.0], [-3.84, 2.84, 13.28], [-1.63, 0.25, 13.7], [-5.01, 4.36, 13.98], [-3.21, 1.38, 14.69], [-7.83, -1.32, 14.91], [-0.9, 0.89, 15.62], [-9.41, -0.19, 15.9], [-7.2, -2.78, 16.32], [-5.47, -1.71, 16.6], [-3.63, 1.3, 17.3], [-8.27, -1.25, 17.52], [-6.44, -3.44, 18.22], [-4.7, 2.83, 18.5], [-2.49, 0.24, 18.93], [-5.88, -0.85, 19.2], [-4.07, 1.37, 19.92], [-8.69, -1.33, 20.13], [-1.76, 0.88, 20.84], [-5.15, -0.21, 21.12], [-2.93, 2.4, 21.55], [-6.34, -1.72, 21.82], [-4.49, 1.29, 22.51], [-4.0, 3.95, 22.73], [-2.2, 1.82, 23.49], [-5.57, -2.38, 23.73], [-3.32, 0.21, 24.12], [-6.72, -0.81, 24.38], [-4.9, 1.35, 25.08], [-4.4, 3.85, 25.33], [-2.61, 0.85, 26.11], [-6.01, -0.25, 26.29], [-3.79, 2.37, 26.66], [-7.09, -1.84, 27.0], [-5.33, -4.02, 28.1], [-1.89, -1.06, 7.19], [-4.66, -3.58, 7.51], [-3.13, -2.33, 8.11], [-5.86, 0.22, 8.31], [-4.36, -1.02, 8.85], [-7.43, 1.34, 9.25], [-1.97, -1.35, 9.77], [-5.13, 0.97, 10.28], [-3.46, -0.19, 10.68], [-6.31, 2.41, 11.06], [-4.65, -1.65, 11.43], [-7.88, 1.33, 12.01], [-2.31, -1.22, 12.33], [-5.57, 1.77, 13.0], [-3.85, -2.35, 13.28], [-6.75, 0.25, 13.7], [-5.02, -0.84, 13.98], [-8.33, 1.38, 14.69], [-2.71, -1.32, 14.91], [-6.02, 0.89, 15.62], [-4.29, -0.19, 15.9], [-7.19, 2.41, 16.32], [-5.46, 3.48, 16.6], [-8.75, 1.3, 17.3], [-3.15, -1.25, 17.52], [-6.43, 1.76, 18.22], [-4.72, -2.37, 18.5], [-7.61, 0.24, 18.93], [-5.87, 4.34, 19.2], [-4.09, -3.83, 19.92], [-3.58, -1.33, 20.13], [-6.88, 0.88, 20.84], [-5.14, 4.99, 21.12], [-2.95, -2.79, 21.55], [-6.32, 3.47, 21.82], [-4.52, -3.9, 22.55], [-4.01, -1.25, 22.73], [-7.33, 1.8, 23.5], [-5.58, 2.84, 23.72], [-8.5, 0.23, 24.16], [-1.51, -0.69, 24.31], [-4.93, -3.82, 25.22], [-4.39, -1.36, 25.32], [-7.77, 0.76, 26.13], [-0.88, -0.19, 26.38], [-3.59, -2.78, 26.77], [-1.92, -1.81, 26.66], [-5.29, 1.25, 27.54], [-3.72, -3.4, 46.55], [-1.08, -0.77, 46.05], [-3.82, -0.46, 45.77], [-5.91, 1.69, 45.84], [-4.92, -4.65, 45.13], [-2.57, -2.26, 45.08], [-2.06, 1.6, 44.86], [-3.81, 3.44, 44.88], [-4.89, -2.58, 44.42], [-7.97, 0.58, 44.44], [-4.33, 1.18, 44.46], [-7.05, -1.68, 43.81], [-2.82, -0.77, 43.43], [-6.12, 2.61, 43.46], [-5.6, -0.2, 43.33], [-0.25, 0.04, 43.04], [-3.5, 1.93, 42.55], [-3.31, -3.08, 42.16], [-6.02, -2.5, 41.99], [-7.88, -0.62, 42.01], [-1.88, -1.62, 41.6], [-4.65, -4.41, 41.15], [-4.04, -0.49, 40.95], [-5.86, 1.37, 40.97], [-1.69, 0.47, 40.83], [-4.95, 3.79, 40.82], [-6.22, -0.83, 40.59], [-3.83, 1.57, 40.22], [-4.84, -2.76, 39.71], [-8.12, 0.56, 39.72], [-7.56, -2.15, 39.57], [-2.23, -1.99, 39.41], [-5.47, -0.03, 38.69], [-5.26, -5.08, 38.52], [-2.82, 0.73, 38.39], [-4.66, 2.61, 38.38], [-3.85, -3.6, 37.87], [-1.47, -1.2, 37.51], [-5.99, -2.52, 37.24], [-7.84, -0.62, 37.26], [-3.65, -1.51, 37.14], [-6.91, 1.81, 37.14], [-3.04, 2.39, 36.9], [-5.79, -0.41, 36.54], [-1.66, 0.46, 36.03], [-4.94, 3.78, 36.03], [-4.38, 1.06, 35.89], [-4.18, -3.97, 35.72], [-7.42, -2.01, 35.01], [-2.09, -1.86, 34.84], [-4.78, -1.25, 34.71], [-6.62, 0.63, 34.7], [-0.68, -0.39, 34.19], [-3.43, -3.18, 33.82], [-2.76, 0.84, 33.61], [-4.63, 2.68, 33.53], [-5.57, -3.47, 33.49], [-8.85, -0.16, 33.46], [-4.93, 0.49, 33.36], [-7.68, -2.28, 32.78], [-3.58, -1.4, 32.55], [-6.85, 1.86, 32.37], [-6.3, -0.76, 32.25], [-0.98, -0.63, 31.95], [-4.09, 1.07, 31.42], [-3.97, -3.76, 31.14], [-6.65, -3.22, 31.01], [-8.63, -1.39, 30.92], [-2.61, -2.04, 30.71], [-10.06, -0.1, 29.93], [-4.7, -1.31, 30.24], [-6.96, -0.21, 29.29], [-2.09, -0.32, 29.49], [-5.71, 2.81, 29.99], [-6.41, -2.34, 29.06], [-4.98, 0.76, 29.53], [-8.11, 2.16, 28.73], [-4.62, 3.98, 27.84], [-3.25, 1.95, 28.72], [-4.67, -1.22, 27.79]], "largest_force_eV_per_A": 0.073}, "notes_on_the_results": {"warnings": ["HfZrO₄'s bare levels, and so the dipole, are those of its partly filled plane, and may be far from a real surface's. So may the line-up, where the crystals hardly bond.", "TlF₃'s bare levels, and so the dipole, are those of its partly filled plane, and may be far from a real surface's. So may the line-up, where the crystals hardly bond.", "In r²SCAN's narrower gaps the two crystals' bands overlap, so charge that passes between them may make the offsets too small.", "The joined cell has rearranged, moving an atom of F in TlF₃ by 2.6 Å, and another search could end elsewhere.", "The crystals have begun to react or mix, and the values include that. These atoms have lost at least half of their shortest bonds to their own crystal, and are bonded to the other: 2 F of TlF₃ (from Tl to Hf).", "The calculated cell of TlF₃ differs in shape from its measured one by over 5%, so the fit and the strains may not be the real crystal's."]}, "run_times": ["structure search with the learned potential PET-MAD and D3 (176 atoms): 736 s on 16 vCPUs (AMD EPYC).", "r²SCAN+rVV10 potentials and edges of a bulk crystal in our DFT code, 2 runs (12 to 16 atoms): 5 to 6 s each on 16 vCPUs (AMD EPYC).", "HSE06 band edges of a bulk crystal in our DFT code, 2 runs (12 to 16 atoms): 9 to 10 s each on 16 vCPUs (AMD EPYC).", "r²SCAN+rVV10 relaxation of a slab in our DFT code, 5 runs (80 to 176 atoms): 48 to 521 s each on 16 vCPUs (AMD EPYC, Intel Xeon).", "r²SCAN+rVV10 single point of a slab in our DFT code, 5 runs (80 to 176 atoms): 44 to 454 s each on 16 vCPUs (AMD EPYC, Intel Xeon)."]}